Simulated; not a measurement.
{"formula": "CdP2", "space_group": "Pna2_1", "property": "Pockels effect", "method": {"name": "r²SCAN perturbation theory for χ⁽²⁾, the Raman tensors, the Born charges and the vibrations at Γ, in a clamped cell at 0 K and at low optical frequency", "program": "The DFT code, with our own scripts for combining those by Veithen, Gonze and Ghosez's formula", "known_error": "In our tests on ten bulk crystals with gaps over 1.5 eV in r²SCAN, a main entry was typically 16% from the measured one and 0.6 to 1.3 times it, but three or four times off against films of AlN and GaN, and other entries were rougher."}, "notes": ["r is in Voigt's notation, with x, y and z along a, b and c. Symmetry gives the entries that aren't listed, and all change sign in the inverted crystal.", "Each largest value is over all polarisations of the light and directions of the field. The field's sense, which isn't given, is the one that makes r positive, and its parts' signs follow that.", "A field E changes the refractive index n by −n³rE/2.", "The remaining notes are on the crystal's structure and ground state.", "The gap in r²SCAN is typically 20 to 30% too narrow, by our tests."], "values": {"largest_r_pm_per_V": 1.8, "largest_n3r_pm_per_V": 48.4, "largest_n3r_over_the_permittivity_along_the_field_pm_per_V": 4.46, "of_the_largest_r": {"light_polarised": "at θ = 44° from z and φ = 90° from x", "field": "at θ = 57° from z and φ = 90° from x", "electrons_part_pm_per_V": 1.8, "ions_part_pm_per_V": 0.0, "clamped_permittivity_along_the_field": 10.9, "vibrations_that_give_most": [{"frequency_cm-1": 176, "part_pm_per_V": 0.17, "kinetic_energy": "75% on P and 25% on Cd"}, {"frequency_cm-1": 127, "part_pm_per_V": -0.11, "kinetic_energy": "75% on P and 25% on Cd"}, {"frequency_cm-1": 198, "part_pm_per_V": 0.07, "kinetic_energy": "87% on P and 13% on Cd"}]}, "r_pm_per_V": {"r42": 1.52, "r33": 1.08, "r23": 0.86, "r51": -0.68, "r13": -0.55}, "electrons_parts_pm_per_V": {"r42": 1.3, "r33": 1.27, "r23": 1.35, "r51": -0.65, "r13": -0.71}, "ions_parts_pm_per_V": {"r42": 0.22, "r33": -0.2, "r23": -0.5, "r51": -0.03, "r13": 0.16}, "refractive_indices_for_light_polarised": {"along a": 2.898, "along b": 2.962, "along c": 3.023}}, "measured": ["Measured on CdP2 (P43212): refractive index 3.422 (single crystal, at 632.8 nm, in the basal plane, 293 K).", "Measured on CdP2 (P43212): refractive index 3.281 (single crystal, at 632.8 nm, along c, 293 K)."], "structure": {"cell": {"a": 9.932, "b": 5.434, "c": 5.202}, "sites": [["Cd", "4a", 0.1521, 0.101, 0], ["P", "4a", 0.0065, 0.7259, 0.1488], ["P", "4a", 0.1201, 0.441, 0.3456]], "relaxed_in": "r²SCAN", "starting_structure": "a measured one from the Crystallography Open Database"}, "ground_state": {"method": "r²SCAN", "program": "dft", "energy_above_hull_meV_per_atom": 0, "magnetic_order": "none"}, "notes_on_the_results": {"notes": ["The electrons' response keeps r²SCAN's own gap, which is about 1.7 eV on its k-mesh, though a mesh can miss the band edges. The cell is clamped, as above its acoustic resonances, so the part that a piezoelectric strain adds is left out.", "The product n³r is largest for about the same light and field as r.", "The ratio of n³r to the clamped permittivity along the field is largest for about the same light and field as r."]}, "run_times": {"this_property": ["r²SCAN DFPT Raman tensors and χ⁽²⁾ with their ground state (12 atoms, 75 k-points, 600-point k-mesh for the field's response in a reduced basis): 40 min on 16 vCPUs (AMD EPYC).", "r²SCAN DFPT Γ-point phonons, permittivity and Born charges with their ground state (12 atoms, 75 k-points, 144-point k-mesh for the field's response in a reduced basis): 3.1 min on 16 vCPUs (AMD EPYC).", "Together these used 11 vCPU-hours."]}}